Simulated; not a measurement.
{"formula": "Sr3Co2O4Cl2", "space_group": "I4/mmm", "property": "effective masses", "method": {"name": "r²SCAN+U without spin–orbit coupling or phonons, as the bare bands' conductivity masses, averaged over each edge's carriers at 300 K", "program": "The DFT code and BoltzTraP2 26.3.1", "known_error": "We have no test on magnets, whose masses depend strongly on the functional and the U."}, "notes": ["A carrier's mass is the harmonic mean over directions.", "The distance to the next band is the least at one k-point, among the states within 0.1 eV of the edge.", "The moments are held in their order, which a real crystal may have lost at 300 K. Another order, even of nearly the same energy, can halve or double a heavy mass.", "Values are capped at 50 mₑ. A heavier mass is only rough, and the interpolation's noise can make it far too light.", "These masses can depend strongly on the U, and with the same U two codes differed by a quarter in one of our tests. Real carriers in such a crystal may hop as small polarons, which are left out.", "The remaining notes are on the crystal's structure and ground state.", "In our tests on oxides, the gap in r²SCAN with a U missed measured ones by 0.5 eV on average, and was about as often too wide as too narrow.", "r²SCAN+U can choose the wrong magnetic order, or give one to a crystal that really has none."], "structure": {"cell": {"a": 4.013, "c": 22.365}, "sites": [["Sr", "2a", 0, 0, 0], ["Sr", "4e", 0, 0, 0.1505], ["Co", "4e", 0, 0, 0.4249], ["O", "8g", 0, 0.5, 0.0768], ["Cl", "4e", 0, 0, 0.2973]], "relaxed_in": "r²SCAN+U (U = 2.3 eV on Co)", "starting_structure": "a calculated one from the Materials Project"}, "values": {"electron_mass_mₑ": 2.1, "electron_masses_by_direction_mₑ": {"in the ab plane": 1.4, "along c": 34}, "electron_density_of_states_mass_mₑ": 2.2, "effective_density_of_conduction_states_at_300_K_per_cm3": 8.4e+19, "distance_to_the_next_conduction_band_of_its_spin_eV": 0.73, "hole_mass_mₑ": 0.99, "hole_masses_by_direction_mₑ": {"in the ab plane": 0.66, "along c": "over 50"}, "hole_density_of_states_mass_mₑ": 3.0, "effective_density_of_valence_states_at_300_K_per_cm3": 1.3e+20, "distance_to_the_next_valence_band_of_its_spin_eV": 0.04}, "ground_state": {"method": "r²SCAN+U", "program": "dft", "energy_above_hull_meV_per_atom": 26, "magnetic_order": "antiferromagnetic"}, "notes_on_the_results": {"notes": ["Holes: 0.66 mₑ in the ab plane and 1900 along c, with a harmonic mean of 0.99. Their density-of-states mass, with all bands and valleys, is 3.00 mₑ. At the edge's own wavevector, the next band of its spin lies 0.05 eV lower. Among the states within 0.1 eV of the edge, that vertical distance falls to about 0.04 eV.", "The magnetic cell is twice as large as the crystal's primitive cell. That folds the bands, so the next band can be the same one, brought from another wavevector."]}, "run_times": {"this_property": ["r²SCAN+U single point with band energies, 5 runs (22 atoms, 100 k-points, spin-polarised): from 42 s (bands at 37 k-points) to 2.3 min (bands at 320 k-points) on 16 vCPUs (AMD EPYC), summing to 9.1 min.", "BoltzTraP2, band interpolation and Boltzmann transport (22 atoms, 6 bands, 453 irreducible k-points): 5 s on 4 vCPUs (AMD EPYC).", "Together these used 2.4 vCPU-hours."]}}